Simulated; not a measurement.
{"formula": "SrFe4Al8", "space_group": "I4/mmm", "property": "magnetic moments under pressure", "method": {"name": "r²SCAN, from cells of slightly less and more volume with the shape and atoms relaxed, at 0 K", "program": "dft", "known_error": "In our tests of r²SCAN on three strongly magnetic metals, the net moment's fall with pressure was within 12% of the measured one in two of them, but three times too small in YFe₂, and in 29 crystals whose d ln m/d ln V was 1 or more, another meta-GGA found no magnetic order in half, and typically differed by a factor of two in the rest."}, "notes": ["The remaining notes are on the crystal's structure and ground state.", "r²SCAN puts the magnetic metals Cr, Fe and Co too low in energy beside many of their compounds, so one that has been made can seem unstable, most of all where that element is among its competing phases.", "r²SCAN can give a metal moments that are too large, or that the real one lacks, and can choose the wrong order."], "structure": {"cell": {"a": 8.887, "c": 5.052}, "sites": [["Sr", "2a", 0, 0, 0], ["Fe", "8f", 0.25, 0.25, 0.25], ["Al", "8i", 0.343, 0, 0], ["Al", "8j", 0.2694, 0.5, 0]], "relaxed_in": "r²SCAN", "starting_structure": "a calculated one from the Alexandria database"}, "values": {"log_moment_slope_with_log_volume": 1.45, "hydrostatic_bulk_modulus_GPa": 94.7}, "ground_state": {"method": "r²SCAN", "program": "dft", "energy_above_hull_meV_per_atom": 13, "magnetic_order": "ferromagnetic"}, "notes_on_the_results": {"notes": ["With 2% less and more volume (steps of 0.02 in ln V), and the shape and atoms relaxed, in the same magnetic order, the pressure changes by +1.97 and −1.82 GPa, which is a bulk modulus of 94.7 GPa. Each 1% of volume changes a by 0.33% and c by 0.33%.", "The integral of the spin density's size, which is 0.82 μB per atom, changes by −3.02% when squeezed and by +2.77% when stretched, so d ln m/d ln V is 1.45. The net moment changes by −0.259 and +0.225 μB per formula unit."]}, "run_times": {"this_property": ["r²SCAN relaxation in a fixed cell, 5 runs (13 atoms, 500 k-points, spin-polarised): from 21 s to 71 s (both of those: 3 steps) on 16 vCPUs, summing to 2.8 min."]}}